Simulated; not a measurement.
{"formula": "Ag2Co3(P2O7)2", "space_group": "P-1", "property": "electric field gradients and quadrupole couplings", "method": {"name": "r²SCAN+U (U = 2.3 eV on Co)", "program": "dft", "known_error": "In our tests on 74 crystals, none a known magnet or with a U, 83 quadrupole couplings lay typically 10% from the measured ones, but small ones can be far off, and in four salts with nearly degenerate d orbitals Fe's Mössbauer splittings were mostly 1.6 to 3 times too large."}, "notes": ["The gradients are for atoms at rest. Vzz is the tensor's principal value of largest size. A coupling is the size of eQVzz/h, for the isotope's tabulated quadrupole moment Q (Stone, IAEA, INDC(NDS)-0833, 2021). A site's number counts its element's sites in the structure's order.", "The gradients are those of the magnetic state, whose order, uneven filling of the orbitals or slight distortion can give a site a gradient or an asymmetry that the structure's symmetry forbids. Where it makes a site's atoms differ, the largest is given. An NQR line leaves out the hyperfine field of that order, which would split it.", "The remaining notes are on the crystal's structure and ground state.", "In our tests on oxides, the gap in r²SCAN with a U missed measured ones by 0.5 eV on average, and was about as often too wide as too narrow.", "r²SCAN+U can choose the wrong magnetic order, or give one to a crystal that really has none."], "caution": "Some of these results are doubtful; see the notes after them.", "values": {"sites": {"Ag1": {"Vzz_1e21_V_per_m2": -4.06, "asymmetry": 0.84}, "Ag2": {"Vzz_1e21_V_per_m2": 2.87, "asymmetry": 0.39}, "Co1": {"Vzz_1e21_V_per_m2": 8.95, "asymmetry": 0.69, "Vzz_axis": "at 33° to its shortest bond (to O)", "isotope": "59Co", "quadrupole_coupling_size_MHz": 90.9, "highest_NQR_line_MHz": 18.5}, "Co2": {"Vzz_1e21_V_per_m2": 9.22, "asymmetry": 0.47, "Vzz_axis": "at 71° to its shortest bond (to O)", "isotope": "59Co", "quadrupole_coupling_size_MHz": 93.6, "highest_NQR_line_MHz": 19.6}, "Co3": {"Vzz_1e21_V_per_m2": 8.57, "asymmetry": 0.36, "Vzz_axis": "at 63° to its shortest bond (to O)", "isotope": "59Co", "quadrupole_coupling_size_MHz": 87.1, "highest_NQR_line_MHz": 18.4}, "P1": {"Vzz_1e21_V_per_m2": 6.0, "asymmetry": 0.07}, "P2": {"Vzz_1e21_V_per_m2": 5.58, "asymmetry": 0.28}, "P3": {"Vzz_1e21_V_per_m2": 5.38, "asymmetry": 0.31}, "P4": {"Vzz_1e21_V_per_m2": 6.7, "asymmetry": 0.17}, "O1": {"Vzz_1e21_V_per_m2": 8.74, "asymmetry": 0.45, "isotope": "17O", "quadrupole_coupling_size_MHz": 5.41, "highest_NQR_line_MHz": 1.57}, "O2": {"Vzz_1e21_V_per_m2": 8.43, "asymmetry": 0.13, "isotope": "17O", "quadrupole_coupling_size_MHz": 5.22, "highest_NQR_line_MHz": 1.56}, "O3": {"Vzz_1e21_V_per_m2": 9.62, "asymmetry": 0.48, "isotope": "17O", "quadrupole_coupling_size_MHz": 5.96, "highest_NQR_line_MHz": 1.72}, "O4": {"Vzz_1e21_V_per_m2": 9.82, "asymmetry": 0.4, "isotope": "17O", "quadrupole_coupling_size_MHz": 6.08, "highest_NQR_line_MHz": 1.77}, "O5": {"Vzz_1e21_V_per_m2": 9.34, "asymmetry": 0.49, "isotope": "17O", "quadrupole_coupling_size_MHz": 5.78, "highest_NQR_line_MHz": 1.66}, "O6": {"Vzz_1e21_V_per_m2": 9.02, "asymmetry": 0.82, "isotope": "17O", "quadrupole_coupling_size_MHz": 5.58, "highest_NQR_line_MHz": 1.52}, "O7": {"Vzz_1e21_V_per_m2": 8.37, "asymmetry": 0.36, "isotope": "17O", "quadrupole_coupling_size_MHz": 5.18, "highest_NQR_line_MHz": 1.52}, "O8": {"Vzz_1e21_V_per_m2": 8.63, "asymmetry": 0.38, "isotope": "17O", "quadrupole_coupling_size_MHz": 5.34, "highest_NQR_line_MHz": 1.56}, "O9": {"Vzz_1e21_V_per_m2": 8.12, "asymmetry": 0.41, "isotope": "17O", "quadrupole_coupling_size_MHz": 5.02, "highest_NQR_line_MHz": 1.46}, "O10": {"Vzz_1e21_V_per_m2": 9.26, "asymmetry": 0.66, "isotope": "17O", "quadrupole_coupling_size_MHz": 5.73, "highest_NQR_line_MHz": 1.6}, "O11": {"Vzz_1e21_V_per_m2": 9.3, "asymmetry": 0.43, "isotope": "17O", "quadrupole_coupling_size_MHz": 5.76, "highest_NQR_line_MHz": 1.67}, "O12": {"Vzz_1e21_V_per_m2": 13.0, "asymmetry": 0.49, "isotope": "17O", "quadrupole_coupling_size_MHz": 8.07, "highest_NQR_line_MHz": 2.32}, "O13": {"Vzz_1e21_V_per_m2": 9.16, "asymmetry": 0.59, "isotope": "17O", "quadrupole_coupling_size_MHz": 5.67, "highest_NQR_line_MHz": 1.61}, "O14": {"Vzz_1e21_V_per_m2": 13.5, "asymmetry": 0.38, "isotope": "17O", "quadrupole_coupling_size_MHz": 8.35, "highest_NQR_line_MHz": 2.44}}}, "structure": {"cell": {"a": 5.326, "b": 6.421, "c": 16.422, "alpha": 81.02, "beta": 81.14, "gamma": 72.78}, "sites": [["Ag", "2i", 0.1067, 0.2689, 0.4767], ["Ag", "2i", 0.4052, 0.7309, 0.6315], ["Co", "2i", 0.0263, 0.6393, 0.3011], ["Co", "2i", 0.2015, 0.2824, 0.0872], ["Co", "2i", 0.2336, 0.9581, 0.841], ["P", "2i", 0.1791, 0.1031, 0.2793], ["P", "2i", 0.2932, 0.7818, 0.0418], ["P", "2i", 0.3622, 0.4261, 0.8248], ["P", "2i", 0.4217, 0.761, 0.4138], ["O", "2i", 0.0175, 0.0239, 0.727], ["O", "2i", 0.0397, 0.3073, 0.3226], ["O", "2i", 0.1192, 0.9855, 0.0809], ["O", "2i", 0.1588, 0.6029, 0.0499], ["O", "2i", 0.1742, 0.6494, 0.8438], ["O", "2i", 0.2134, 0.2849, 0.7959], ["O", "2i", 0.2816, 0.3463, 0.593], ["O", "2i", 0.2605, 0.613, 0.3977], ["O", "2i", 0.3066, 0.8678, 0.4927], ["O", "2i", 0.351, 0.1411, 0.1988], ["O", "2i", 0.3957, 0.5519, 0.2317], ["O", "2i", 0.3957, 0.9577, 0.3383], ["O", "2i", 0.4098, 0.8417, 0.9531], ["O", "2i", 0.4427, 0.3009, 0.9131]], "relaxed_in": "r²SCAN+U (U = 2.3 eV on Co)", "starting_structure": "a measured one from the Crystallography Open Database"}, "ground_state": {"method": "r²SCAN+U", "program": "dft", "energy_above_hull_meV_per_atom": 0, "magnetic_order": "antiferromagnetic", "kind_of_order_is_decided_in_this_method": false}, "notes_on_the_results": {"notes": ["By Löwdin's projections, Co1's d orbitals hold 7.19 electrons, and dxy + dx²−y² − (dxz + dyz)/2 − dz² is +0.33, with z along the axis of Vzz; Co2's d orbitals hold 7.19 electrons, and dxy + dx²−y² − (dxz + dyz)/2 − dz² is +0.18, with z along the axis of Vzz; Co3's d orbitals hold 7.19 electrons, and dxy + dx²−y² − (dxz + dyz)/2 − dz² is +0.25, with z along the axis of Vzz. These counts move charge from anions to cations, so they compare only between sites with like neighbours, and to about 0.03 electron. A positive imbalance makes Vzz more positive, but uneven p orbitals, which aren't counted, often outweigh it.", "Where the asymmetry is near 1, Vzz's sign and axis say little.", "The remaining notes are on the crystal's structure and ground state.", "The magnetic order is undecided, since the lowest states are too close to rank with confidence.", "The electrons with a U may settle in several states, and this is the lowest that a search found in this cell."]}, "run_times": {"this_property": ["r²SCAN+U single point with electric field gradients (46 atoms, 80 k-points, spin-polarised): 6.6 min on 16 vCPUs (AMD EPYC).", "r²SCAN+U single point (46 atoms, 80 k-points, spin-polarised): 8.1 min on 16 vCPUs (AMD EPYC).", "Together these used 3.9 vCPU-hours."]}}